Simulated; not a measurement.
{"formula": "SnS2", "space_group": "P-3m1", "property": "pair of antisites", "of": {"defect": "S and Sn on each other's sites", "charge": 0}, "method": {"name": "r²SCAN+rVV10 supercell, relaxed in a fixed cell", "program": "dft", "known_error": "It wasn't checked against measurement; in seven tests a larger cell changed it by up to 0.34 eV, and may change it by more where the two atoms aren't neighbours or leave their sites."}, "notes": ["Two nearby atoms of unlike elements, from among S and Sn, were exchanged in a supercell of 72 atoms that repeats every 11.9 Å, and all atoms were relaxed in the fixed cell.", "Only the neutral defect was calculated, though in a crystal with a gap a charged one may cost less.", "The values leave out spin–orbit coupling.", "The remaining notes are on the crystal's structure and ground state.", "The gap in r²SCAN+rVV10 is typically 20 to 30% too narrow, by our tests."], "caution": "Some of these results are doubtful; see the notes after them.", "structure": {"cell": {"a": 3.661, "c": 5.965}, "sites": [["Sn", "1a", 0, 0, 0], ["S", "2d", "1/3", "2/3", 0.2455]], "relaxed_in": "r²SCAN+rVV10", "starting_structure": "a calculated one from the Materials Project"}, "values": {"energy_to_exchange_two_nearby_atoms_eV": 4.47}, "ground_state": {"method": "r²SCAN+rVV10", "program": "dft", "energy_above_hull_meV_per_atom": 0, "magnetic_order": "none"}, "notes_on_the_results": {"notes": ["The pair is S–Sn (2.57 Å), whose exchange takes 4.47 eV.", "The mean distance to the atoms that were nearest to each site goes from 2.57 to 3.26 Å with Sn on S's site and from 2.57 to 2.77 Å with S on Sn's site. The distances that shorten by 0.4 Å or more, to under 3.6 Å, are 2 S–S from 2.57 to 2.10 Å, 2 S–Sn from 3.70 to 2.78 Å and 1 S–Sn from 3.70 to 2.89 Å. Besides, 1 S and 1 Sn move by 1.0 to 1.1 Å.", "The crystal's gap in r²SCAN+rVV10 is 1.73 eV, and the swap leaves 2.0 electrons in it, about 0.5 eV above the valence band, and 2.0 electrons in it, about 1.4 eV above the valence band. Further filled levels lie up to about 0.2 eV above the valence band. In so small a cell, the swap's energy can lie 0.5 eV from a lone one's.", "A learned potential (PET-OMat) gave DFT its first guess, and found no other low minimum by pushing the atoms around this pair, leaving aside any in which it goes back. The relaxation kept any symmetry that the pair has, which may be all that stops its atoms from going back."]}, "run_times": {"this_property": ["The learned potential PET-OMat, relaxations of a supercell with an antisite pair (72 atoms, 1 defect position): 35 s on 16 vCPUs (Intel Xeon).", "r²SCAN+rVV10 relaxation in a fixed cell, 2 runs (72 atoms, 2×2×2 k-mesh): 9.1 min (5 steps) and 14 min (13 steps) on 16 vCPUs.", "r²SCAN+rVV10 single point, 3 runs (72 atoms): from 97 s (12 k-points) to 4.5 min (2×2×2 k-mesh, spin-polarised) on 16 vCPUs (Intel Xeon), summing to 10 min.", "r²SCAN+rVV10 single point, 2 runs (3 atoms): 2 s (192 k-points) and 3 s (288 k-points) on 4 vCPUs (Intel Xeon).", "Together these used 9.1 vCPU-hours.", "Its runs, timed or not, include those on the perfect crystal."]}}